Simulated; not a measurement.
{"formula": "C12H8Br2HgN4", "space_group": "P-1", "property": "electric field gradients and quadrupole couplings", "method": {"name": "r²SCAN+rVV10", "program": "dft", "known_error": "These runs use's own PAW data, which differ from the ground state's."}, "notes": ["The gradients are for atoms at rest. Vzz is the tensor's principal value of largest size. A coupling is the size of eQVzz/h, for the isotope's tabulated quadrupole moment Q (Stone, IAEA, INDC(NDS)-0833, 2021). A site's number counts its element's sites in the structure's order.", "Spin–orbit coupling is left out, which can move the gradients at and beside Hg. In our tests it moved some heavy elements' by next to nothing, and Bi's in Bi₂Se₃ by over half.", "We haven't compared a gradient at Hg with measurement, so the known error doesn't cover it.", "Our tests had no ²H, and no ¹⁴N in a molecule. Where water or a CH₃, NH₃ or NH₄ group turns, a measured coupling is an average, and can be far smaller.", "The remaining notes are on the crystal's structure and ground state.", "In a crystal of molecules, the gap in r²SCAN+rVV10 was typically 35 to 45% narrower than by G₀W₀ in our tests."], "structure": {"cell": {"a": 8.634, "b": 8.993, "c": 9.806, "alpha": 80.41, "beta": 71.3, "gamma": 82}, "sites": [["Hg", "2i", 0.113, 0.1885, 0.2848], ["C", "2i", 0.0884, 0.2156, 0.8836], ["C", "2i", 0.1142, 0.178, 0.6357], ["C", "2i", 0.1547, 0.1315, 0.7642], ["C", "2i", 0.2636, 0.0027, 0.7735], ["C", "2i", 0.2812, 0.979, 0.5303], ["C", "2i", 0.3274, 0.9255, 0.654], ["C", "2i", 0.3422, 0.5401, 0.8665], ["C", "2i", 0.3612, 0.6444, 0.9477], ["C", "2i", 0.3759, 0.4359, 0.2797], ["C", "2i", 0.4665, 0.3931, 0.6614], ["C", "2i", 0.477, 0.4983, 0.7507], ["C", "2i", 0.4893, 0.2952, 0.09], ["N", "2i", 0.0375, 0.2833, 0.9818], ["N", "2i", 0.177, 0.1025, 0.5217], ["N", "2i", 0.3611, 0.3342, 0.2018], ["N", "2i", 0.4591, 0.3084, 0.5875], ["H", "2i", 0.0302, 0.2777, 0.6247], ["H", "2i", 0.226, 0.4928, 0.8914], ["H", "2i", 0.2601, 0.6801, 0.038], ["H", "2i", 0.2694, 0.4658, 0.3691], ["H", "2i", 0.2958, 0.9668, 0.8728], ["H", "2i", 0.3287, 0.9208, 0.4349], ["H", "2i", 0.4121, 0.8248, 0.6537], ["H", "2i", 0.4704, 0.2108, 0.031], ["Br", "2i", 0.098, 0.6033, 0.6255], ["Br", "2i", 0.2638, 0.9606, 0.1684]], "relaxed_in": "r²SCAN+rVV10", "starting_structure": "a measured one from the Crystallography Open Database"}, "values": {"sites": {"Hg": {"Vzz_1e21_V_per_m2": -35.3, "asymmetry": 0.14, "Vzz_axis": "towards a neighbouring Br", "isotope": "201Hg", "quadrupole_coupling_size_MHz": 330, "highest_NQR_line_MHz": 166}, "C1": {"Vzz_1e21_V_per_m2": -4.11, "asymmetry": 0.02}, "C2": {"Vzz_1e21_V_per_m2": 3.52, "asymmetry": 0.55}, "C3": {"Vzz_1e21_V_per_m2": -2.12, "asymmetry": 0.32}, "C4": {"Vzz_1e21_V_per_m2": 4.15, "asymmetry": 0.22}, "C5": {"Vzz_1e21_V_per_m2": 3.95, "asymmetry": 0.65}, "C6": {"Vzz_1e21_V_per_m2": 3.4, "asymmetry": 0.01}, "C7": {"Vzz_1e21_V_per_m2": 4.47, "asymmetry": 0.25}, "C8": {"Vzz_1e21_V_per_m2": 3.38, "asymmetry": 0.04}, "C9": {"Vzz_1e21_V_per_m2": 3.49, "asymmetry": 0.56}, "C10": {"Vzz_1e21_V_per_m2": -3.96, "asymmetry": 0.02}, "C11": {"Vzz_1e21_V_per_m2": -2.13, "asymmetry": 0.46}, "C12": {"Vzz_1e21_V_per_m2": 3.66, "asymmetry": 0.64}, "N1": {"Vzz_1e21_V_per_m2": -8.37, "asymmetry": 0.09, "isotope": "14N", "quadrupole_coupling_size_MHz": 4.14, "highest_NQR_line_MHz": 3.2}, "N2": {"Vzz_1e21_V_per_m2": -7.67, "asymmetry": 0.3, "isotope": "14N", "quadrupole_coupling_size_MHz": 3.79, "highest_NQR_line_MHz": 3.13}, "N3": {"Vzz_1e21_V_per_m2": -7.8, "asymmetry": 0.3, "isotope": "14N", "quadrupole_coupling_size_MHz": 3.85, "highest_NQR_line_MHz": 3.18}, "N4": {"Vzz_1e21_V_per_m2": -8.48, "asymmetry": 0.08, "isotope": "14N", "quadrupole_coupling_size_MHz": 4.19, "highest_NQR_line_MHz": 3.23}, "H1": {"Vzz_1e21_V_per_m2": 2.61, "asymmetry": 0.08, "isotope": "2H", "quadrupole_coupling_size_MHz": 0.18, "highest_NQR_line_MHz": 0.139}, "H2": {"Vzz_1e21_V_per_m2": 2.63, "asymmetry": 0.05, "isotope": "2H", "quadrupole_coupling_size_MHz": 0.182, "highest_NQR_line_MHz": 0.139}, "H3": {"Vzz_1e21_V_per_m2": 2.74, "asymmetry": 0.05, "isotope": "2H", "quadrupole_coupling_size_MHz": 0.19, "highest_NQR_line_MHz": 0.145}, "H4": {"Vzz_1e21_V_per_m2": 2.58, "asymmetry": 0.08, "isotope": "2H", "quadrupole_coupling_size_MHz": 0.179, "highest_NQR_line_MHz": 0.138}, "H5": {"Vzz_1e21_V_per_m2": 2.67, "asymmetry": 0.05, "isotope": "2H", "quadrupole_coupling_size_MHz": 0.185, "highest_NQR_line_MHz": 0.141}, "H6": {"Vzz_1e21_V_per_m2": 2.6, "asymmetry": 0.06, "isotope": "2H", "quadrupole_coupling_size_MHz": 0.18, "highest_NQR_line_MHz": 0.138}, "H7": {"Vzz_1e21_V_per_m2": 2.78, "asymmetry": 0.05, "isotope": "2H", "quadrupole_coupling_size_MHz": 0.192, "highest_NQR_line_MHz": 0.146}, "H8": {"Vzz_1e21_V_per_m2": 2.6, "asymmetry": 0.07, "isotope": "2H", "quadrupole_coupling_size_MHz": 0.18, "highest_NQR_line_MHz": 0.138}, "Br1": {"Vzz_1e21_V_per_m2": 45.4, "asymmetry": 0.01, "isotope": "79Br", "quadrupole_coupling_size_MHz": 339, "highest_NQR_line_MHz": 169}, "Br2": {"Vzz_1e21_V_per_m2": 42.8, "asymmetry": 0.02, "isotope": "79Br", "quadrupole_coupling_size_MHz": 319, "highest_NQR_line_MHz": 160}}}, "ground_state": {"method": "r²SCAN+rVV10", "program": "dft", "energy_above_hull_meV_per_atom": 311, "magnetic_order": "none"}, "run_times": {"this_property": ["r²SCAN+rVV10 single point with electric field gradients (54 atoms, 72 k-points): 1.7 min on 4 vCPUs (Intel Xeon)."]}}